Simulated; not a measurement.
{"formula": "BaGa2Ge2", "space_group": "P-3m1", "property": "electric field gradients and quadrupole couplings", "method": {"name": "r²SCAN", "program": "dft", "known_error": "In our tests on 74 crystals, 83 quadrupole couplings of various elements lay typically 10% from the measured ones, and within 25% four times in five, though small ones can be far off."}, "notes": ["The gradients are for atoms at rest. Vzz is the tensor's principal value of largest size. A coupling is the size of eQVzz/h, for the isotope's tabulated quadrupole moment Q (Stone, IAEA, INDC(NDS)-0833, 2021)."], "caution": "Some of these results are doubtful; see the notes after them.", "structure": {"cell": {"a": 4.307, "c": 7.74}, "sites": [["Ba", "1a", 0, 0, 0], ["Ga", "2d", "1/3", "2/3", 0.3683], ["Ge", "2d", "1/3", "2/3", 0.7143]], "relaxed_in": "r²SCAN", "starting_structure": "a guess, made by putting other elements into a known structure and scaling its cell"}, "values": {"sites": {"Ba": {"Vzz_1e21_V_per_m2": -2.81, "asymmetry": 0.0, "isotope": "137Ba", "quadrupole_coupling_size_MHz": 16.0, "highest_NQR_line_MHz": 8.01}, "Ga": {"Vzz_1e21_V_per_m2": 1.44, "asymmetry": 0.0, "Vzz_axis": "along c (towards a neighbouring Ge)", "isotope": "69Ga", "quadrupole_coupling_size_MHz": 5.97, "highest_NQR_line_MHz": 2.98}, "Ge": {"Vzz_1e21_V_per_m2": -3.8, "asymmetry": 0.0, "isotope": "73Ge", "quadrupole_coupling_size_MHz": 18.0, "highest_NQR_line_MHz": 3.0}}}, "ground_state": {"method": "r²SCAN", "program": "dft", "energy_above_hull_meV_per_atom": 93, "magnetic_order": "none"}, "notes_on_the_results": {"notes": ["By Löwdin's projections, Ga's p orbital along the axis of Vzz holds 0.62 electrons, and the two across it 0.62 each on average. These counts move charge from anions to cations, so they compare only between sites with like neighbours, and to about 0.03 electron. In our tests an imbalance of under 0.2 electron followed the gradient poorly.", "At Ba and Ge, a coarser mesh of k-points may change the gradient by up to a quarter, or by 0.04 × 10²¹ V/m² where it is small.", "The remaining notes are on the crystal's structure and ground state.", "The crystal lies 93 meV per atom above another structure of this formula, one built by analogy with a form of BaAl₂Ge₂, in space group Pnma."]}, "run_times": {"this_property": ["r²SCAN single point with electric field gradients (5 atoms, 3,600 k-points): 17 s on 16 vCPUs (Intel Xeon).", "r²SCAN single point with electric field gradients (5 atoms, 1,944 k-points): 25 s on 4 vCPUs (Intel Xeon).", "r²SCAN single point (5 atoms, 972 k-points): 19 s on 4 vCPUs (Intel Xeon).", "Together these used 7.5 vCPU-minutes."]}}